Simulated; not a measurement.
{"property": "binding of a point defect to a dislocation", "host": "BAs", "host_structure": "zinc-blende", "dislocation": "30° Shockley partial", "burgers_vector": "1/6⟨112⟩, 1.95 Å long", "line": "⟨110⟩", "glide_plane": "{111}", "core": "As core", "form": "glide set, with its core atoms paired along the line", "defect": "interstitial Zn", "series": ["Interstitials at the 30° Shockley partial (As core) in BAs, by defect", "Interstitial Zn at the dislocations of BAs, by dislocation"], "definition": "The defect's energy in the perfect crystal less that at its best place found at the core, each over the same cell without it, so that a positive value means attraction. The defect is defined by the atoms added and removed, and may take any shape. The main value has the Fermi level at the middle of each method's own gap, and on each side the charge that HSE06 makes stable there, among those found. The cores' own bands keep their filling.", "cell": "A periodic cell of 576 atoms, 13.5 Å long along the line, has two straight dislocations of opposite sign, joined by a ribbon of intrinsic stacking fault. Each lies 16 Å from the nearest other, and the cell was strained to cancel its mean stress, except along the line. The two cores are chemically unlike, and can carry opposite charges, which shifts each one's electrostatic potential. One dislocation takes the defect.", "method": "Plane-wave PAW DFT in our DFT code, at 0 K, with no vibrations or spin–orbit coupling. Every run has a cutoff of 330 eV (the middle of its fade, and below the program's default for many elements), with our DFT code's larger frozen core for As, and Gaussian smearing of 0.01 eV. r²SCAN relaxed the structures, at its own lattice. The values in HSE06 and a dielectric-dependent r²SCAN hybrid (10.7% exact exchange, which is 1/ε∞ in r²SCAN) are single points on those. Each supercell's energy follows our DFT code's search for lower electronic states, magnetic ones included. The reference is a perfect supercell of 576 atoms with the same length along the line. Forces are under 0.02 eV/Å, at the k-point (¼, ¼, ¼). Charged cells have Kumagai and Oba's correction, with r²SCAN's static permittivity (a mean of 9.4), and the two cells are aligned by the potential at the atoms farthest from the cores. A charge counts only where our own test finds its carriers bound to the defect, and not spread through the cell or along a core. A carrier that only a hybrid's own relaxation would trap is missed.", "search": "At the core the learned potential PET-MAD made 96 relaxations, from unlike hollows and other places and from random leaps. At each charge of the main search another learned potential relaxed 76 starts. In 144 more in all, the interstitial had changed places with a near atom. DFT relaxed 19 structures: the lowest of those, and at other charges its own lowest and some with a bond opened. The perfect crystal was searched likewise, with 18 in DFT.", "known_errors": "This kind of calculation missed its small check against measurements. In Si, r²SCAN binds neutral O 44% and neutral B 90% more strongly than measured, and neutral Au 53% more weakly, though measurements average over sites. A weaker check of sites, mostly against images of nitride alloys, passed with 9 of 10: in eight cases in GaN, AlN and diamond (four from one experiment) r²SCAN puts the solute on the observed side of the core, as its size alone would, and in GaN it picks the dislocation that gathers more Al, but not the one that gathers more Mg. Binding energies in other hosts, and the charge levels, are unchecked. In 15 repeats, a cell with 1.8 times the atoms changed r²SCAN's binding by 0.025 eV (3%) on average, and by up to 0.08 eV (20%) for a charged dopant in GaAs. In 5, a longer line changed it by 0.016 eV (1%) on average. In 29 random cases, two searches from different seeds, one twice as wide and neither with exchanges of atoms, gave main values within 0.05 eV in 25. For a vacancy and an interstitial in SiC they differed by 0.6 and 0.7 eV (19 and 66%). In 6 cases the energy at some charge differed by over 0.1 eV, so the other charges and the levels are less sure. On 67 bindings in 14 semiconductors, r²SCAN in VASP differed by 0.024 eV (2%) on average, and at most by 0.18 eV (43%), for Cu in InP. That leaves out five in which VASP ended in another spin state, and those in which it gave no value. In 58 tests of r²SCAN, PBEsol and RPBE on small cells, these settings gave forces within 0.5% of those at 600 eV with the default cores.", "doubts": ["A charged defect's binding here includes the electrostatic potential of a charged line, which depends on the distance to the other core, and in a real crystal on its screening.", "Some of these results are doubtful; see the notes after them."], "charge": {"at_the_core": -2, "in_the_perfect_crystal": 2}, "binding_energy_eV": {"r²SCAN": 3.53, "HSE06": 3.17, "dielectric-dependent r²SCAN hybrid": 3.52}, "agreement": "All find attraction. They span 0.36 eV, or 11% of their mean size.", "by_charge": {"+2": {"r²SCAN at the core": "4 B + 5 As at 2.11–2.60 Å, 0.0 μB, and metastable, as freeing carriers to a band gains 1.65 eV", "r²SCAN in the perfect crystal": "4 B + 6 As at 2.15–2.52 Å, 0.0 μB"}, "+1": {"r²SCAN at the core": "leaves holes in a band", "r²SCAN in the perfect crystal": "4 B + 6 As at 2.13–2.52 Å, 1.0 μB"}, "0": {"r²SCAN at the core": "4 B + 2 As at 2.26–2.78 Å, 0.0 μB", "r²SCAN in the perfect crystal": "4 As at 2.26–2.29 Å, 0.0 μB", "binding_eV": {"r²SCAN": 3.28, "HSE06": 3.48}}, "−1": {"r²SCAN at the core": "5 B + 4 As at 2.27–2.78 Å, 1.0 μB", "r²SCAN in the perfect crystal": "4 As at 2.27–2.28 Å, 1.0 μB", "binding_eV": {"r²SCAN": 3.26}}, "−2": {"r²SCAN at the core": "4 As at 2.28–2.35 Å, 0.0 μB", "r²SCAN in the perfect crystal": "4 As at 2.27–2.29 Å, 0.0 μB", "binding_eV": {"r²SCAN": 4.35, "HSE06": 4.44}}}, "charge_levels": {"about": "Transitions between the charges that count, in eV above the perfect crystal's valence edge, so with no shallow, hydrogen-like ones. HSE06 has only the charges that r²SCAN makes stable, or nearly so, in or near its gap, at the core or in the crystal. The core's are given only within the window in which the clean core stays neutral, as judged by the clean array's bands and by opening a bond to trap two carriers.", "r²SCAN": {"crystal's_gap": 1.4, "in_the_perfect_crystal": {"+2/0": 0.75, "0/−1": 1.0, "−1/−2": 1.11}, "window": [0.11, 0.7], "at_the_core": {"0/−2": 0.52}, "binding_eV_with_the_Fermi_level_at_the_window's_ends": [1.99, 3.53]}, "HSE06": {"crystal's_gap": 1.84, "in_the_perfect_crystal": {"+2/0": 1.13, "0/−1": 1.31, "−1/−2": 1.39}, "window": [0.12, 1.16], "at_the_core": {"0/−2": 0.87}, "binding_eV_with_the_Fermi_level_at_the_window's_ends": [1.46, 4.06]}}, "structures_in_r²SCAN": {"about": "Of the main states. Atoms are given in Å from the guest, with z along the line, and at the core y normal to {111}. The crystal's nearest neighbours are 2.07 Å apart. An interstitial's clean site is the six nearest atoms of the clean cell. A Löwdin charge depends on its basis, and suits only a comparison of the two places.", "clean_core": {"period_ang": 6.77, "in_6.77_ang_of_line": {"rings_of_3_4_5_or_7_atoms": {"5": 3}, "atoms_without_their_four_usual_neighbours": {"As bonded to 1 As and 3 B": 2}}, "shortest_and_longest_bonds_ang": {"B–As": [2.01, 2.19], "As–As": [2.6, 2.6]}, "least_and_greatest_bond_angle_deg": [93, 125]}, "at_the_core": {"ang_from_the_core's_middle": 2.6, "side": "away from the extra half-plane (stretched)", "clean_site's_Voronoi_volume_percent_over_the_crystal's": 5.0, "electron's_potential_energy_at_the_clean_site_over_the_far_atoms'_eV": -0.34, "nearest_atoms": "4 As at 2.28–2.35 Å", "host_atoms_that_moved_over_0.3_bonds": 2, "Lowdin_charge_e": 1.27, "moment_added_to_the_cell_muB": 0.0, "charge_correction_eV": 0.36, "atoms": ["Zn 0.00 0.00 0.00", "As 1.26 -0.64 -1.79", "As 1.25 -0.62 1.87", "As -2.23 -0.61 -0.36", "As 0.05 2.35 -0.11", "B -1.09 -2.98 -0.05", "B -3.05 0.19 1.35", "B 0.09 0.09 3.37", "B 1.62 -2.67 -1.48", "B 0.11 0.09 -3.46", "B -0.94 2.98 1.55", "B 3.15 0.17 -1.63", "B 2.04 2.97 -0.01", "B 1.38 -2.64 2.04", "B -0.93 2.98 -1.84", "B 3.15 0.17 1.83", "As -1.99 -0.52 3.02", "B -3.03 0.17 -2.09"]}, "in_the_perfect_crystal": {"nearest_atoms": "4 B + 6 As at 2.15–2.52 Å", "host_atoms_that_moved_over_0.3_bonds": 0, "Lowdin_charge_e": 1.57, "moment_added_to_the_cell_muB": 0.0, "charge_correction_eV": 0.36, "atoms": ["Zn 0.00 0.00 0.00", "B 1.02 -0.72 1.75", "B 1.01 -0.72 -1.76", "B 0.00 2.15 0.00", "B -2.03 -0.72 0.00", "As 1.03 1.45 1.78", "As -1.03 -1.45 1.78", "As 1.03 1.45 -1.78", "As -2.06 1.45 0.00", "As -1.03 -1.45 -1.78", "As 2.06 -1.45 0.00"]}}, "notes_on_the_results": {"doubts": ["In r²SCAN the clean cell would itself take up charge at that Fermi level, so the neutral line isn't the true reference there."]}, "run_times": ["r²SCAN relaxation of the host alone in the dipole's cell, with a search for lower electronic states, in our DFT code (576 atoms): 33 s on one H100.", "a search of a defect's sites and shapes, with the learned potential PET-MAD, 2 runs (576 atoms): 337 to 841 s each on 16 vCPUs (AMD EPYC).", "r²SCAN relaxation of the defect in the dipole's cell, with a search for lower electronic states, in our DFT code, 19 runs (577 atoms): 21 to 83 s each on one H100.", "relaxations with a learned potential, and not DFT, 17 runs (577 atoms): 5 to 30 s each on one shared H100.", "r²SCAN relaxation of the host after the guest has left, in the dipole's cell, with a search for lower electronic states, in our DFT code, 4 runs (576 atoms): 25 to 40 s each on one H100.", "HSE06 single point of the defect in the dipole's cell, with a search for lower electronic states, in our DFT code, 2 runs (577 atoms): 37 s each on one H100.", "HSE06 single point of the host alone in the dipole's cell, with a search for lower electronic states, in our DFT code (576 atoms): 39 s on one H100.", "r²SCAN relaxation of carriers that the clean core traps, in the dipole's cell, with a search for lower electronic states, in our DFT code, 2 runs (576 atoms): 25 to 28 s each on one H100.", "HSE06 single point of carriers that the clean core traps, in the dipole's cell, with a search for lower electronic states, in our DFT code (576 atoms): 38 s on one H100.", "dielectric-dependent r²SCAN hybrid single point of the defect in the dipole's cell, with a search for lower electronic states, in our DFT code (577 atoms): 53 s on one H100.", "dielectric-dependent r²SCAN hybrid single point of the host alone in the dipole's cell, with a search for lower electronic states, in our DFT code (576 atoms): 48 s on one H100.", "r²SCAN relaxation of the host alone in the perfect supercell, with a search for lower electronic states, in our DFT code (576 atoms): 20 s on one H100.", "r²SCAN relaxation of the defect in the perfect supercell, with a search for lower electronic states, in our DFT code, 18 runs (577 atoms): 21 to 52 s each on one H100.", "HSE06 single point of the defect in the perfect supercell, with a search for lower electronic states, in our DFT code, 5 runs (577 atoms): 36 to 44 s each on one H100.", "HSE06 single point of the host alone in the perfect supercell, with a search for lower electronic states, in our DFT code (576 atoms): 38 s on one H100.", "dielectric-dependent r²SCAN hybrid single point of the defect in the perfect supercell, with a search for lower electronic states, in our DFT code (577 atoms): 48 s on one H100.", "dielectric-dependent r²SCAN hybrid single point of the host alone in the perfect supercell, with a search for lower electronic states, in our DFT code (576 atoms): 47 s on one H100."]}